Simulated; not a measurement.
{"formula": "Pd5Cu2Au5", "space_group": "C2/m", "property": "Mössbauer parameters", "of": {"nucleus": "197Au"}, "method": {"name": "r²SCAN", "program": "dft", "known_error": "Those of linear gold(I) were 11 to 38% too small, and those of square-planar gold(III) up to 1.9 mm/s off, most of all where the measured one is near zero."}, "notes": ["Spin–orbit coupling is left out, which can move the gradients at and beside Au. In our tests it moved some heavy elements' by next to nothing, and Bi's in Bi₂Se₃ by over half.", "Where the asymmetry is near 1, the signs and Vzz's axis say little."], "caution": "Some of these results are doubtful; see the notes after them.", "values": {"sites": {"Au1": {"isomer_shift_mm_per_s": null, "quadrupole_splitting_mm_per_s": -0.67, "Vzz_1e21_V_per_m2": -6.33, "asymmetry": 0.01, "Vzz_axis": "along a"}, "Au2": {"isomer_shift_mm_per_s": null, "quadrupole_splitting_mm_per_s": 0.43, "Vzz_1e21_V_per_m2": 3.58, "asymmetry": 0.92, "Vzz_axis": "at 58° to its shortest bond (to Pd)"}, "Au3": {"isomer_shift_mm_per_s": null, "quadrupole_splitting_mm_per_s": -0.44, "Vzz_1e21_V_per_m2": -3.98, "asymmetry": 0.55, "Vzz_axis": "at 40° to its shortest bond (to Au)"}}}, "structure": {"cell": {"a": 11.872, "b": 3.936, "c": 8.882, "beta": 116.54}, "sites": [["Pd", "2a", 0, 0, 0], ["Pd", "4i", 0.165, 0, 0.501], ["Pd", "4i", 0.2541, 0, 0.2516], ["Cu", "4i", 0.0831, 0, 0.7469], ["Au", "2d", 0, 0.5, 0.5], ["Au", "4i", 0.3334, 0, 0.0014], ["Au", "4i", 0.4169, 0, 0.7474]], "relaxed_in": "r²SCAN", "starting_structure": "a calculated one from the Alexandria database"}, "ground_state": {"method": "r²SCAN", "program": "dft", "energy_above_hull_meV_per_atom": 25, "magnetic_order": "none"}, "notes_on_the_results": {"notes": ["The parameters are for atoms at rest. Velocities are for the γ ray of 77.3 keV. The splitting has the sign of eQVzz, for the ground level's tabulated quadrupole moment Q of +547 mb (Stone, IAEA, INDC(NDS)-0833, 2021). A site's number counts its element's sites in the structure's order.", "At Au1 the isomer shift comes out as +1.17 mm/s.", "At Au2 the isomer shift comes out as +0.64 mm/s.", "At Au2, a coarser mesh of k-points changes the quadrupole splitting by 0.04 mm/s.", "At Au3 the isomer shift comes out as +0.75 mm/s.", "At Au3, a coarser mesh of k-points changes the quadrupole splitting by 0.04 mm/s.", "By Löwdin's projections in the DFT code, Au1's d orbitals hold 9.74 electrons, and dxy + dx²−y² − (dxz + dyz)/2 − dz² is +0.01, with z along the axis of Vzz; Au2's d orbitals hold 9.74 electrons, and dxy + dx²−y² − (dxz + dyz)/2 − dz² is 0.00, with z along the axis of Vzz; Au3's d orbitals hold 9.74 electrons, and dxy + dx²−y² − (dxz + dyz)/2 − dz² is +0.01, with z along the axis of Vzz. These counts move charge from anions to cations, so they compare only between sites with like neighbours, and to about 0.03 electron. A positive imbalance makes Vzz more positive, but uneven p orbitals, which aren't counted, often outweigh it.", "The isomer shift is against a source in Pt, from the density at the nucleus by a straight line that is fitted to the measured shifts of 12 sites. It misses those by nearly a fifth of their range, so the shift isn't given as a value.", "The remaining notes are on the crystal's structure and ground state.", "Another structure of this formula, one from Alexandria in space group C2/m too but with its atoms arranged differently, lies 8 meV per atom below the crystal."]}, "run_times": {"this_property": ["r²SCAN single point with electric field gradients (12 atoms, 1,152 k-points): 69 s on 16 vCPUs (Intel Xeon).", "r²SCAN single point with electric field gradients on a coarser k-mesh as a check (12 atoms, 525 k-points): 1.8 min on 4 vCPUs (Intel Xeon).", "r²SCAN single point (12 atoms, 525 k-points): 23 s on 16 vCPUs (AMD EPYC).", "Together these used 32 vCPU-minutes."]}}